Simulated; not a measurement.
{"reaction": "Fe(PF3)3 → Fe(PF3)2 + PF3", "what": "Loss of PF3 from tris(trifluorophosphine)iron as a neutral molecule, in the gas", "ligands": {"PF3": "trifluorophosphine"}, "about": "Each species is calculated as one uncharged molecule in vacuum, in its lowest form found, whatever its form in a real solid, liquid or vapour. Molecules are chosen to fill series, and some have never been made.", "series": ["Loss of PF3 from M(PF3)3 as a neutral molecule, in the gas", "Loss of PF3 from Fe(PF3)ₙ as a neutral molecule, in the gas"], "method": {"program": "The DFT code, in Gaussian basis sets, with all electrons and scalar relativity (X2C).", "structures": "Shapes, conformers and spins were searched with the learned potential OrbMol-v2. The lowest few of each spin were then relaxed in PBE0-D3(BJ), which also gave the harmonic vibrations. That used x2c-TZVPPall on C and H, and the energies' basis on other atoms.", "energies": "Single points on those structures, each with a search for lower electronic states, in x2c-TZVPPall (quadruple zeta from K on) with added diffuse functions, and with no counterpoise correction. Open shells are unrestricted, and so is a singlet where that lowers it. Each species has the spin that is lowest in ωB97M-V, which is the main method. ωB97M(2) is a double hybrid. Its second-order term can fail badly for a partly filled d shell, above all in the first row.", "CCSD(T)": "On restricted Hartree–Fock orbitals, in x2c-TZVPPall, plus MP2's change on going to x2c-QZVPPall with added diffuse functions. Hf to Hg instead have cc-pwCVTZ-PP and cc-pwCVQZ-PP, with core potentials. The valence is correlated, with any shells just under it, and the rest is frozen. It isn't extrapolated to a complete basis.", "thermal_terms": "An ideal gas at 1 bar, of rigid rotors with PBE0-D3(BJ)'s unscaled harmonic vibrations. The entropy of modes under about 100 cm⁻¹ is damped by Grimme's formula. Only one conformer counts, so entropies and free energies of floppy molecules are rough. All the methods share these terms, and the spin–orbit shift.", "charges_and_bond_orders": "Intrinsic charges and spin populations come from the DFT code's own form of intrinsic atomic orbitals, and bond orders are Wiberg–Mayer indices in similar orbitals.", "spin_orbit_coupling": "Only degenerate radicals' first-order lowering is counted, from their PBE0 orbitals, or for a free atom from the DFT code's built-in PBE atom."}, "check_against_measurements": "On 25 measured binding enthalpies of neutral ligands (mostly CO on transition metals, and amines and ethers on group 13), ωB97M-V is off by a mean of 13 kJ/mol (12%), and misses the marks that were set beforehand. Its changes between like molecules are 52% off, and 23 of the 27 clear ones have the right sign. The other methods' mean errors are PBE0-D3(BJ) 14% (a miss), r²SCAN-D4 17% (a miss), ωB97M(2) 27% (a miss), CCSD(T) 9.9% on 18. CCSD(T)'s leaves out 2 cases with a free Cu atom or opposed spins, withheld by a rule made after this check showed that such values can be far off.", "check_of_the_search": "Of 139 random reactions that were searched again, with 2.5 times the effort and other random starts, 0 of 263 species and 2 of 32 saddles came out over 4 kJ/mol lower. The largest fall in a barrier was 41 kJ/mol (13%). The reaction enthalpies moved by a mean of 0.1 kJ/mol (0.04%). That leaves out 1 whose repeat hadn't ended.", "doubts": ["Some of these results are doubtful; see the notes after them."], "products_less_reactants": {"enthalpy_at_298_K_kJ_per_mol": {"ωB97M-V": 143.9, "PBE0-D3(BJ)": 158.8, "r²SCAN-D4": 177.1, "ωB97M(2)": 187.9, "CCSD(T)": 168.6}, "agreement": "The 5 values agree on its sign. They span 44 kJ/mol, or 31% of ωB97M-V's.", "its_parts_kJ_per_mol": {"ωB97M-V electronic energy": 150.9, "spin–orbit shift": 0.0, "PBE0-D3(BJ) zero-point energy": -6.8, "heating to 298 K": -0.2}, "PBE0-D3(BJ)_entropy_at_298_K_J_per_mol_K": 184, "ωB97M-V_Gibbs_energy_at_1_bar_kJ_per_mol": {"298 K": 89, "500 K": 50, "700 K": 11}, "D3(BJ)_dispersion's_part_of_PBE0's_value_kJ_per_mol": 16.5}, "the_broken_bond_in_PBE0-D3(BJ)": {"ligand": "PF3", "distances_Å": {"Fe–P": 2.117}, "bond_order": 0.76, "relaxed_force_constant_N_per_m": 190, "ligand's_intrinsic_charge_e": -0.07, "ligand's_Bader_charge_e": -0.12, "electronic_energy_to_part_the_unrelaxed_fragments_kJ_per_mol": 169, "their_relaxation_afterwards_kJ_per_mol": {"the rest": -4, "the ligand": 0}}, "ceilings_on_the_rate": {"method": "A rough ceiling, as no path was searched: the equilibrium constant, times the rate at which the two products would rejoin if every collision of hard spheres 5 Å across did so, and at most kT/h. A barrier to rejoining, a change of spin or the need to line up makes the real rate lower, perhaps by powers of ten. It's the forward rate alone, in the high-pressure limit, so a small molecule at a reactor's pressure can be far slower, and a surface far faster. The rates aren't checked against measurements, and an error of 10 kJ/mol changes one 8-fold at 300 °C. The methods share their entropies, whose error can be tenfold too, and isn't in the spread.", "200 °C": {"log10_of_the_rate_per_s": {"ωB97M-V": 3.6, "PBE0-D3(BJ)": 2.0, "r²SCAN-D4": -0.1, "ωB97M(2)": -1.3, "CCSD(T)": 0.9}, "spread_across_methods_in_powers_of_ten": 4.9, "in_ωB97M-V": {"set_by": "the products' parting", "ΔH_kJ_per_mol": 142, "log10_of_the_prefactor_of_exp(−ΔH/RT)_per_s": 19.2}}, "300 °C": {"log10_of_the_rate_per_s": {"ωB97M-V": 6.4, "PBE0-D3(BJ)": 5.0, "r²SCAN-D4": 3.4, "ωB97M(2)": 2.4, "CCSD(T)": 4.1}, "spread_across_methods_in_powers_of_ten": 4.0, "in_ωB97M-V": {"set_by": "the products' parting", "ΔH_kJ_per_mol": 140, "log10_of_the_prefactor_of_exp(−ΔH/RT)_per_s": 19.2}}, "400 °C": {"log10_of_the_rate_per_s": {"ωB97M-V": 8.3, "PBE0-D3(BJ)": 7.2, "r²SCAN-D4": 5.8, "ωB97M(2)": 4.9, "CCSD(T)": 6.4}, "spread_across_methods_in_powers_of_ten": 3.4, "in_ωB97M-V": {"set_by": "the products' parting", "ΔH_kJ_per_mol": 139, "log10_of_the_prefactor_of_exp(−ΔH/RT)_per_s": 19.1}}}, "species": [{"species": "Fe(PF3)3", "name": "tris(trifluorophosphine)iron", "formula": "F9FeP3", "spin": "triplet", "⟨S²⟩_in_ωB97M-V": 2.058, "spins_tried": ["singlet", "triplet"], "electronic_energies_of_other_low_spins_over_this_one_kJ_per_mol": {"broken-symmetry singlet (a mixture of spins, with ⟨S²⟩ = 1.00 in ωB97M-V)": {"ωB97M-V": 64.8, "PBE0-D3(BJ)": 64.8, "r²SCAN-D4": 67.7, "ωB97M(2)": 61.1}}, "starts_relaxed": {"by the learned potential": 34, "by DFT, until clearly higher": 7}, "in_PBE0-D3(BJ)": {"bonds_to_the_centre": [{"ligand": "PF3", "count": 3, "distances_Å": {"Fe–P": 2.117}, "bond_order": 0.76, "relaxed_force_constant_N_per_m": 190, "ligand's_intrinsic_charge_e": -0.07}], "angles_degrees": {"P–Fe–P": [100]}, "centre's_charge_e": {"intrinsic": 0.2, "Bader": 0.35}, "centre's_intrinsic_spin_population": 2.02, "dipole_moment_D": 3.15, "highest_filled_level_eV": -7.0, "orbital_gap_eV": 3.87, "zero_point_energy_kJ_per_mol": 83.1, "entropy_at_298_K_J_per_mol_K": 531, "strongest_harmonic_infrared_bands_[cm⁻¹,km/mol]": [[503, 370], [842, 727], [871, 1092], [893, 170], [946, 220]], "atoms_Å": "Fe 0.000 0.000 0.000; F 1.977 2.027 -1.535; P 0.564 1.345 -1.535; F 0.573 0.898 -3.039; F -0.290 2.640 -1.709; F -0.703 0.880 3.017; P -0.104 1.335 1.641; F -0.954 2.631 1.462; F 1.190 2.012 2.215; F -2.902 1.091 -0.603; P -2.061 -0.214 -0.434; F -2.541 -0.941 -1.740; F -3.025 -0.956 0.557"}}, {"species": "Fe(PF3)2", "name": "bis(trifluorophosphine)iron", "formula": "F6FeP2", "spin": "triplet", "⟨S²⟩_in_ωB97M-V": 2.099, "spins_tried": ["singlet", "triplet"], "electronic_energies_of_other_low_spins_over_this_one_kJ_per_mol": {"broken-symmetry singlet (a mixture of spins, with ⟨S²⟩ = 1.02 in ωB97M-V)": {"ωB97M-V": 57.0, "PBE0-D3(BJ)": 56.6, "r²SCAN-D4": 57.1, "ωB97M(2)": 38.1}}, "starts_relaxed": {"by the learned potential": 34, "by DFT, until clearly higher": 6}, "in_PBE0-D3(BJ)": {"bonds_to_the_centre": [{"ligand": "PF3", "count": 2, "distances_Å": {"Fe–P": 2.088}, "bond_order": 0.92, "relaxed_force_constant_N_per_m": 210, "ligand's_intrinsic_charge_e": -0.11}], "angles_degrees": {"P–Fe–P": [100]}, "centre's_charge_e": {"intrinsic": 0.21, "Bader": 0.38}, "centre's_intrinsic_spin_population": 2.24, "dipole_moment_D": 4.32, "highest_filled_level_eV": -5.96, "orbital_gap_eV": 3.23, "zero_point_energy_kJ_per_mol": 53.9, "entropy_at_298_K_J_per_mol_K": 441, "strongest_harmonic_infrared_bands_[cm⁻¹,km/mol]": [[504, 212], [830, 915], [846, 82], [857, 225], [918, 263]], "atoms_Å": "Fe 0.000 0.000 0.000; F 2.417 -1.904 -0.686; P 1.806 -0.964 0.413; F 2.036 -1.941 1.631; F 3.084 -0.082 0.649; F -0.433 2.001 -2.526; P 0.540 1.056 -1.718; F 1.067 0.246 -2.956; F 1.735 2.070 -1.625"}}, {"species": "PF3", "name": "phosphorus trifluoride", "formula": "F3P", "smiles": "FP(F)F", "spin": "singlet"}], "notes_on_the_results": {"doubts": ["The DFT code warned of Fe(PF3)2 in CCSD(T) (failed full ci check, large singles), so that method's value is less sure."]}, "run_times": ["search over shapes, conformers and spins, with the learned potential OrbMol-v2, 3 runs (4 to 13 atoms): 13 to 100 s each on 4 vCPUs (AMD EPYC, Intel Xeon).", "PBE0-D3(BJ) relaxations and vibrations, in the DFT code, 2 runs (9 to 13 atoms): 2,767 to 10,554 s each on 8 vCPUs (AMD EPYC).", "single points in four functionals, with PBE0's charges and bond orders, in the DFT code, 4 runs (9 to 13 atoms): 307 to 615 s each on 8 vCPUs (AMD EPYC).", "PBE0-D3(BJ) relaxations and vibrations, in the DFT code (4 atoms): 23 s on 4 vCPUs (AMD EPYC).", "single points in four functionals, with PBE0's charges and bond orders, in the DFT code (4 atoms): 13 s on 4 vCPUs (AMD EPYC).", "CCSD(T) in a triple-zeta basis, and MP2 in a quadruple-zeta one, in the DFT code (13 atoms): 208 s on one H200.", "CCSD(T) in a triple-zeta basis, and MP2 in a quadruple-zeta one, in the DFT code, in which at least one calculation stopped for want of memory (9 atoms): 1,458 s on 16 vCPUs (AMD EPYC).", "CCSD(T) in a triple-zeta basis, and MP2 in a quadruple-zeta one, in the DFT code (9 atoms): 3,508 s on 32 vCPUs (AMD EPYC).", "CCSD(T) in a triple-zeta basis, and MP2 in a quadruple-zeta one, in the DFT code (4 atoms): 8 s on 4 vCPUs (AMD EPYC).", "PBE0-D3(BJ) single points of the two unrelaxed fragments, in the DFT code (9 atoms): 48 s on 4 vCPUs (AMD EPYC)."]}